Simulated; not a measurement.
{"formula": "K2HgF4", "space_group": "Fdd2", "property": "spin–orbit splittings at the band edges", "method": {"name": "r²SCAN with spin–orbit coupling", "program": "dft", "known_error": "In our tests on 11 semiconductors with no atom heavier than tellurium, r²SCAN's split-off energies were typically 5% under the measured ones (in Carrier and Wei, arXiv:cond-mat/0403409), while its gaps are usually too narrow, and its spin splittings have had only one test against measurement (Sakano et al., arXiv:1205.3005)."}, "notes": ["The bands, and so the gap, were made self-consistent with spin–orbit coupling, with no atom moved.", "Coordinates of k are in the reciprocal axes of the conventional cell.", "The remaining notes are on the crystal's structure and ground state.", "The gap of a halide in r²SCAN is typically 25 to 35% too narrow, by our tests.", "With spin–orbit coupling a gap in r²SCAN is usually too narrow, so it needn't be nearer the real one than the gap without."], "caution": "The crystal's structure or ground state is in some doubt; see the notes after the results.", "structure": {"cell": {"a": 10.387, "b": 10.646, "c": 8.024}, "sites": [["K", "16b", 0.075, 0.188, 0], ["Hg", "8a", 0, 0, 0.3405], ["F", "16b", 0.1256, 0.4406, 0.5853], ["F", "16b", 0.0762, 0.15, 0.676]], "relaxed_in": "r²SCAN", "starting_structure": "a calculated one from the Alexandria database"}, "values": {"r²SCAN_gap_without_the_coupling_eV": 3.06, "r²SCAN_gap_with_the_coupling_eV": 2.94, "valence_top_at": "near k = (1, 0, 0.42)", "conduction_bottom_at": "Γ", "valence_spin_splitting_meV": 28, "conduction_spin_splitting_meV": 0, "conduction_spin_splitting_coefficient_α_eV_Å": "under 0.05"}, "ground_state": {"method": "r²SCAN", "program": "dft", "energy_above_hull_meV_per_atom": 27, "magnetic_order": "none"}, "notes_on_the_results": {"notes": ["Without the coupling, neither edge is a threefold level that lies clear of the other bands, so no split-off energy is given.", "Spins at the valence edge: the band's two branches lie 28 meV apart. The edge is a valley away from the k-points at which time reversal makes them meet, so it has no linear coefficient. Of such points the band comes nearest to the edge at the zone-boundary point k = (1, 0, 0), 15 meV lower, near which its branches part by 2αk, with α of 0.10 eV Å along [1 0 0], 0.08 along [0 0 1], and next to nothing at right angles to both.", "Spins at the conduction edge: the band's two branches lie within 1 meV of each other. Near Γ they have no splitting that is linear in k, or one with a coefficient under 0.05 eV Å. The fit gives about 0.021, which is too small to be resolved here.", "The remaining notes are on the crystal's structure and ground state.", "The crystal's relaxation moved far from the starting structure.", "The crystal lies 27 meV per atom above another structure of this formula, one built by analogy with a form of K₂HgCl₄, in space group Pbam."]}, "run_times": {"this_property": ["r²SCAN+SOC single point with band energies (14 atoms, 45 k-points, with a search for the band edges over many further k-points): 32 s on 16 vCPUs (Intel Xeon)."]}}